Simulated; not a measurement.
{"formula": "C13H10BrN5O8", "space_group": "P1", "property": "refractive index and optical absorption", "method": {"name": "r²SCAN+rVV10 by independent particles, moved to HSE06's gap, without excitons, local fields, phonons or spin–orbit coupling", "program": "dft", "known_error": "In our tests on three crystals of molecules or rare-gas atoms the refractive index was 6 to 9% too high, partly because their relaxed cells are denser than the measured ones."}, "notes": ["Local fields, which are strong in a molecule or a molecular ion, would lower the index most along its bonds, and can halve the birefringence, though they hardly changed a carbonate's.", "The onsets rest on HSE06's gap, which is too narrow in such crystals, and leave out excitons, which lower a real edge and so take back much of that error, or reverse it. In our two tests, that gap lay 0.3 and 0.4 eV above the measured edge of absorption.", "Coordinates of k are in the reciprocal axes of the conventional cell.", "The remaining notes are on the crystal's structure and ground state.", "In a crystal of molecules, the gap in r²SCAN+rVV10 was typically 35 to 45% narrower than by G₀W₀ in our tests."], "caution": "The crystal's structure or ground state is in some doubt; see the notes after the results.", "structure": {"cell": {"a": 4.655, "b": 6.941, "c": 12.134, "alpha": 91.05, "beta": 94.6, "gamma": 100.18}, "sites": [["C", "1a", 0, 0, 0], ["C", "1a", -0.0043, 0.4297, 0.1846], ["C", "1a", 0.046, 0.499, 0.7836], ["C", "1a", 0.0702, 0.3586, 0.7031], ["C", "1a", 0.2077, 0.6103, 0.3606], ["C", "1a", 0.1797, 0.4478, 0.2801], ["C", "1a", 0.7163, 0.627, 0.6554], ["C", "1a", 0.8054, 0.7855, 0.8402], ["C", "1a", 0.821, 0.7244, 0.2369], ["C", "1a", 0.8189, 0.5682, 0.1627], ["C", "1a", 0.8642, 0.6347, 0.7594], ["C", "1a", 0.9191, 0.3562, 0.5998], ["C", "1a", 1.0032, 0.7417, 0.3325], ["H", "1a", -0.0141, 0.3067, 0.1279], ["H", "1a", 0.1629, 0.4986, 0.8646], ["H", "1a", 0.2144, 0.807, 0.9148], ["H", "1a", 0.1208, 0.1391, -0.0265], ["H", "1a", 0.5708, 0.7262, 0.6299], ["H", "1a", 0.6271, 0.4931, 0.505], ["H", "1a", 0.6787, 0.8302, 0.2208], ["H", "1a", 0.7721, 0.0131, 1.0059], ["H", "1a", 0.9241, 0.2498, 0.5336], ["H", "1a", 1.0999, 0.9683, 0.0803], ["O", "1a", 0.3938, 0.641, 0.4411], ["O", "1a", 0.3795, 0.1888, 0.2198], ["O", "1a", 0.4487, 0.6602, 0.0515], ["O", "1a", 0.5702, 0.8458, 0.8286], ["O", "1a", 0.466, 0.2802, 0.3923], ["O", "1a", 0.6357, 0.414, -0.004], ["O", "1a", 0.8896, 0.0431, 0.3712], ["O", "1a", 1.0556, 0.886, 0.5074], ["N", "1a", 0.0144, 0.8435, 0.9215], ["N", "1a", 0.3535, 0.2968, 0.2986], ["N", "1a", 0.6237, 0.5458, 0.0641], ["N", "1a", 0.7498, 0.4913, 0.5804], ["N", "1a", 0.9843, 0.9013, 0.4089], ["Br", "1a", 0.2962, 0.165, 0.7368]], "relaxed_in": "r²SCAN+rVV10", "starting_structure": "a measured one from the Crystallography Open Database"}, "values": {"refractive_index_at_long_wavelengths": 1.9, "electronic_permittivity": 3.6, "refractive_index_at_589_nm": 2.03, "refractive_index_at_589_nm_by_polarisation": {"at 49° from a": 1.54, "at 35° from b": 2.15, "at 47° from c": 2.32}, "birefringence_at_long_wavelengths": 0.608, "birefringence_at_589_nm": 0.786, "abbe_number": 5.7, "onset_of_direct_absorption_at_1_per_μm_eV": 2.81, "onset_above_band_gap_eV": 0.0, "onset_of_direct_absorption_at_10_per_μm_eV": 2.83, "direct_absorption_at_589_nm_per_μm": 0, "efficiency_of_an_ideal_solar_cell_0.5_μm_thick_by_direct_absorption_percent": 7.0}, "ground_state": {"method": "r²SCAN+rVV10", "program": "dft", "energy_above_hull_meV_per_atom": 483, "magnetic_order": "none"}, "notes_on_the_results": {"notes": ["Every transition is moved up by 0.70 eV, which makes the least direct gap 2.81 eV, as in HSE06. That is also its band gap.", "The transition across r²SCAN+rVV10's least direct gap, at the zone-boundary point k = (0.5, −0.5, 0), is weak: its Kane energy 2|p|²/m is 0.77 eV, as a mean over polarisations. The first transition at that point whose mean Kane energy is 1 eV or more lies 1.72 eV higher. But absorption is strong just above that gap, so the transition across the least direct gap doesn't describe the edge.", "Some polarisation reaches 1 per μm at 2.81 eV, and at 3.61 eV all of them do, a spread of 0.80 eV. The first polarisation lies at 32° from a and the last at 40° from a, 70° apart.", "Up to 10 eV, the mean ε₂, smoothed by 0.1 eV, has 5 peaks, of which the lowest in energy and the most prominent are 3.4 at 3.6 eV, 3.3 at 5.6 eV, 1.8 at 6.4 eV and 2.2 at 9.8 eV.", "Sunlight (AM1.5G) offers 3.1 mA/cm² above the band gap of 2.81 eV, of which a film 500 nm thick on a mirror, with no reflection at its front, absorbs 3.1. With only the radiative loss of a perfect absorber with that gap, a film's efficiency would be 7.0%.", "The remaining notes are on the crystal's structure and ground state.", "The crystal's relaxation moved far from the starting structure.", "Its volume ends 7% smaller than in the measured structure from which it began. The calculation leaves out thermal and zero-point expansion."]}, "run_times": {"this_property": ["HSE06 single point with band energies (37 atoms, 30 k-points, bands at 6 k-points): 41 s on 16 vCPUs (AMD EPYC).", "r²SCAN+rVV10 single point with independent-particle optics (37 atoms, 48 k-points, 24-point k-mesh for the optics, 163 bands, k·p interpolation between the k-points): 73 s on 16 vCPUs (Intel Xeon).", "r²SCAN+rVV10 single point with independent-particle optics (37 atoms, 48 k-points, 1 k-point for the optics, 49 empty bands): 40 s on 16 vCPUs (AMD EPYC).", "Together these used 41 vCPU-minutes."]}}